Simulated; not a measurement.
{"formula": "KNa2CuO2", "space_group": "I4mm", "property": "Bader charges", "method": {"name": "r²SCAN, with Bader's analysis of the density", "program": "our DFT code", "known_error": "In our tests on over 100 crystals, our DFT code's and VASP's mean charges of an element differed by 0.01 e in the median, and by about 0.3 e at most, in perchlorates, where our DFT code's match a calculation with all the electrons."}, "notes": ["A Bader charge is not an oxidation state: in a salt it's usually smaller, and in an alloy it also counts how the atoms share the space.", "Our own script averages the atoms' charges, and gives any maximum of the density on a bond between two like atoms of a non-metal or metalloid to those atoms.", "The remaining notes are on the crystal's structure and ground state.", "A real form can lie above another if it is made at high pressure or temperature. DFT can also misrank two forms, as r²SCAN puts rutile above anatase, and hcp Co above bcc.", "r²SCAN binds monovalent Cu in oxides too weakly against divalent Cu and the metal, by about 0.1 eV for each Cu atom in our test against measurement. So it makes Cu₂O unstable against CuO and Cu, though the real one is stable.", "r²SCAN puts Cu's and Ag's filled d levels too high, so such a compound's gap is typically 0.8 to 1.5 eV too narrow, and can close."], "caution": "The crystal's structure or ground state is in some doubt; see the notes after the results.", "structure": {"cell": {"a": 4.355, "c": 10.601}, "sites": [["K", "2a", 0, 0, 0], ["Na", "4b", 0, 0.5, 0.2035], ["Cu", "2a", 0, 0, 0.4288], ["O", "2a", 0, 0, 0.2606], ["O", "2a", 0, 0, 0.5978]], "relaxed_in": "r²SCAN", "starting_structure": "a calculated one from the Materials Project"}, "values": {"mean_charges_e": {"K": 0.77, "Na": 0.85, "Cu": 0.32, "O": -1.39}, "mean_basin_volumes_Å3": {"K": 21.2, "Na": 9.0, "Cu": 22.3, "O": 19.5}}, "ground_state": {"method": "r²SCAN", "program": "our DFT code", "energy_above_hull_meV_per_atom": 7, "magnetic_order": "none"}, "notes_on_the_results": {"notes": ["The remaining notes are on the crystal's structure and ground state.", "The crystal lies 7 meV per atom above another structure of this formula, one from Alexandria in space group Pnnm."]}, "run_times": {"this_property": ["Our DFT code, r²SCAN single point with Bader charges (6 atoms, 400 k-points): 9 s on 4 vCPUs (AMD EPYC)."]}}